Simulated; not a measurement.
{"formula": "MnS2", "space_group": "Pa-3", "property": "the elastic constants, and the bulk, shear and Young's moduli", "method": {"name": "small strains, starting from the crystal as relaxed in revPBE", "program": "our DFT code", "run_in": "revPBE", "as_run": ["Our DFT code strained the relaxed crystal, in revPBE."], "in_general": "The cell is strained slightly along each independent direction, its atoms are relaxed, and the elastic constants are read from the stresses, in the ground state's own method and magnetic order. The moduli are Hill's means for a dense polycrystal at 0 K. They say how a perfect crystal gives at first, and nothing of when it yields or breaks. Our DFT code, VASP or ABINIT gives the forces and stresses, and our own scripts fit the constants to them. Outside our DFT code they also relax the atoms, and they correct VASP's stress for its cutoff."}, "notes": ["Our DFT code strained the relaxed crystal, in revPBE."], "structure": {"cell": {"a": 6.087}, "sites": [["Mn", "4a", 0, 0, 0], ["S", "8c", 0.3998, 0.3998, 0.3998]], "relaxed_in": "revPBE", "starting_structure": "a measured one from the Crystallography Open Database"}, "values": {"bulk_modulus_in_GPa": 49, "shear_modulus_in_GPa": 33, "Young's_modulus_in_GPa": 81}, "notes_on_the_results": {"notes": ["Elastic constants in GPa (atoms relaxed under strains of about 1%, averaged over magnetic domains): C₁₁ = 93.0, C₁₂ = 27.5, C₄₄ = 33.0.", "A polycrystal, by Hill's mean: bulk modulus 49.4 GPa, shear modulus 32.9 GPa, Young's modulus 80.8 GPa, Poisson's ratio 0.23."]}, "run_times": {"this_calculation": ["Our DFT code, revPBE relaxation in a fixed cell for the elastic constants, 7 runs (24 atoms, 144 k-points, spin-polarised): from 29 s (2 steps) to 2.4 min (6 steps) on 16 vCPUs (AMD EPYC), summing to 13 min."]}}